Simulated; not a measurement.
{"formula": "Mo9Se11", "space_group": "P6_3/m", "property": "dilute substitutional solute", "of": {"solute": "Cu"}, "method": {"name": "r²SCAN supercell, relaxed in a fixed cell and corrected for its strain", "program": "dft", "known_error": "In pure non-magnetic metals, plain r²SCAN missed 22 measured heats of solution by 0.13 eV on average and up to 0.5, 32 changes of volume by 0.6 Å³ and up to 3.8, with transition metals' the worst, and 18 bindings with a vacancy by 0.07 eV and up to 0.2, and all three heats at saturation were 0.3 to 0.7 eV too high; no compound was checked."}, "notes": ["One atom of Cu took the place of one of Mo or Se in a supercell of 80 atoms that repeats every 9.6 Å, and the atoms were relaxed in the fixed cell. Each of five unlike sites was calculated.", "An element's sites are numbered in the order in which the structure lists them."], "values": {"replaces": "Mo", "site": ["Mo", "12i", 0.1646, 0.6467, 0.0615], "heat_of_solution_from_its_element_eV": 1.18, "chemical_potential_of_the_replaced_atom_for_that_heat_from_its_element_eV": 0.0, "heat_of_solution_at_saturation_eV": 1.18, "change_of_volume_Å3_per_solute_atom": -0.7}, "structure": {"cell": {"a": 9.559, "c": 12.192}, "sites": [["Mo", "6h", 0.1789, 0.5007, 0.25], ["Mo", "12i", 0.1646, 0.6467, 0.0615], ["Se", "4f", "1/3", "2/3", 0.6031], ["Se", "6h", 0.0099, 0.6414, 0.25], ["Se", "12i", 0.0389, 0.3368, 0.0783]], "relaxed_in": "r²SCAN", "starting_structure": "a measured one from the Crystallography Open Database"}, "ground_state": {"method": "r²SCAN", "program": "dft", "energy_above_hull_meV_per_atom": 52, "magnetic_order": "none"}, "notes_on_the_results": {"notes": ["Its heat of solution on Mo2 is 1.18 eV, counted from fcc Cu (space group Fm-3m). By these energies the host lies above a mixture of other phases, and so can't grow in equilibrium. The conditions that those would set stand in for its growth, with a chemical potential, counted from the element at 0 K, of 0.00 eV for Mo. The heat would be 1.47 eV on Mo1, 1.58 eV on Se1, 1.75 eV on Se3 and 1.82 eV on Se2. None of the compounds of Cu that were calculated would form first in that growth, so the heat at saturation is the same. The higher the heat at saturation, the less dissolves. The host lies 52 meV per atom above its competing phases of other formulas, and is taken as level with them for the chemical potentials, which is a convention: setting them by the host and some of those phases could move a heat by many times that much.", "With the Cu on Mo2, relaxing moves the nearest atoms: 5 Se by between 0.24 Å inwards and 0.27 Å outwards; 4 Mo by between 0.09 Å inwards and 0.06 Å outwards. The Cu ends 0.23 Å off the site, and as nearest neighbours has 5 Se at 2.42 to 3.15 Å and 4 Mo at 2.74 to 2.91 Å. By the cell's stress and the host's bulk modulus, each atom of Cu would shrink the crystal by 0.7 Å³, or 3% of a mean atom's volume. The Cu has next to no moment.", "On Mo1 the Cu would change the volume by −1.5 Å³, and has 4 Se at 2.45 to 2.65 Å and 6 Mo at 2.69 to 2.79 Å. On Se1 it would change the volume by −5.9 Å³, and has 3 Mo at 2.71 Å. On Se3 it would change the volume by −2.8 Å³, and has 4 Mo at 2.57 to 2.75 Å. On Se2 it would change the volume by −4.0 Å³, ends 0.80 Å off the site, and has 3 Mo at 2.59 to 3.07 Å and 2 Se at 2.81 Å.", "No site between the atoms was calculated. Each cell was relaxed again after the Cu had been pushed 0.3 Å off its place, so that no symmetry could hold it. That gained no more than 0.02 eV. A lower form may still have been missed. Zero-point motion and the entropy of vibrations are left out."]}, "run_times": {"this_property": ["Choice of a supercell: 2 s on 16 vCPUs (AMD EPYC).", "r²SCAN single point (40 atoms, 6×6×6 k-mesh): 4 s on one H100 GPU.", "r²SCAN single point, 12 runs: from 40 s (40 atoms, 6×6×6 k-mesh) to 9.0 min (80 atoms, 108 k-points) on 16 vCPUs, summing to 50 min.", "r²SCAN relaxation in a fixed cell, 15 runs (80 atoms, 18 k-points): from 94 s (5 steps) to 15 min (9 steps) on 16 vCPUs, summing to 69 min.", "Together these used 32 vCPU-hours and 4 s of an H100.", "Its runs, timed or not, include those on the perfect crystal, but not any shared ones behind its elements' energies and its competing phases."]}}